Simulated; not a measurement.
{"material": "CuZn(110) on Al₂O₃(0001) (corundum structure)", "family": "metal films on oxides and halides", "design": {"metal": "CuZn(110)", "substrate": "Al2O3(0001)"}, "interface": "CuZn(110) on Al₂O₃(0001) (corundum structure)", "metal_structure": "caesium chloride", "model": "A clean film on a clean face, at 0 K. It is strained to a common cell with at least six of its atoms to a layer, and never to a smaller one or a multiple of that, even where the two lattices match, so it usually meets the face at many different sites. The work of adhesion is the work to part them, or twice the metal's surface energy if that is less. The contact angle follows from it by the Young–Dupré equation.", "method": "r²SCAN+rVV10 with PAW at 450 eV, in the DFT code. The learned potential PET-MAD searched for the face's reconstruction and the film's placing, and DFT relaxed the lowest that it found, with the ceramic's lower half held and the film's outer layers rigid. There is no dipole correction. Each material's crystal and surface energy, and an insulator's band edges, were calculated once beforehand, and aren't among this design's timed runs.", "check_against_measurements": {"summary": "The work of adhesion was compared with published wetting, mostly read at second hand (Harding 1970, Ogino 1973, Li 1992, Gladkikh 2015, and others). Nearly all is of liquid drops, whose works were divided by 0.78, the median ratio of the liquids' measured tensions to the calculated surface energies. On 46 pairs, changes were 0.73 J/m² off, against 0.84 for predicting none, but changes of substrate alone were no better than predicting none, and Fe, Co and Ni on silica came out about 1 J/m² too low. So the least change is supported only for a change of metal. A single contact angle, fitted to all pairs, does better, at 0.60. Pairs that reacted in the laboratory were left out, though some are allowed here, such as Ti on MgO. The angle was not scored, and the height and the barrier are unchecked. Three pairs that were found later, on Y₂O₃ and BaTiO₃, were missed by 0.4 to 0.6 J/m², and leave those figures nearly as they are. Only 16 of the listed crystals were compared, so the rest are unchecked, as are films of Sb, Bi and compounds.", "properties": {"work of adhesion": {"bar": "missed, with an error in a change of 0.73 J/m² where at most 0.45 was allowed, and 73% of signs right where 80% were needed", "least_change_taken_as_resolved": "0.8 J/m²"}}, "failed": {"a work of adhesion's change between two substrates": "an error in a change of 0.68 J/m², against a bar of 0.45 and 0.60 for predicting no change"}}, "warnings": ["The film is perfectly ordered, and none of its elements is let gather at a face. Its contact angle is only formal."], "work_of_adhesion_J_per_m2": 0.96, "work_to_part_J_per_m2": 0.96, "work_to_part_before_sides_relax_J_per_m2": 1.75, "work_to_part_by_PET_MAD_J_per_m2": 0.64, "given_back_as_sides_relax_J_per_m2": {"film": 0.41, "ceramic": 0.39}, "contact_angle_degrees": 114, "metal_surface_energy_J_per_m2": 1.61, "ceramic_surface_energy_mean_of_both_faces_J_per_m2": 2.13, "first_layer_above_highest_ceramic_atom_angstrom": 2.08, "first_layer_to_nearest_ceramic_atom": {"Cu–Al": {"least_angstrom": 2.68, "mean_angstrom": 2.72, "film_atoms": 5, "film_atoms_near_the_least": 5, "near_means_within_angstrom": 0.35}, "Cu–O": {"least_angstrom": 2.1, "mean_angstrom": 2.48, "film_atoms": 5, "film_atoms_near_the_least": 3, "near_means_within_angstrom": 0.35}, "Zn–Al": {"least_angstrom": 2.57, "mean_angstrom": 2.74, "film_atoms": 5, "film_atoms_near_the_least": 5, "near_means_within_angstrom": 0.35}, "Zn–O": {"least_angstrom": 2.59, "mean_angstrom": 2.87, "film_atoms": 5, "film_atoms_near_the_least": 3, "near_means_within_angstrom": 0.35}}, "in_the_top_angstrom_of_a_cell_of_the_bare_face": "1 Al and 3 O", "area_angstrom2": 58.7, "film_principal_strains": [0.0516, -0.0658], "angle_as_laid_between_film_shortest_in_plane_bond_and_face_shortest_repeat_degrees": 0.0, "k_mesh": [5, 2, 1], "electron_barrier_with_HSE06_edges_eV": 5.06, "ceramic_HSE06_gap_on_its_mesh_eV": 8.16, "barrier_range_over_the_middle_atoms_eV": 0.22, "barrier_definition": "The bulk's HSE06 conduction edge, lined up on the electrostatic potential at the slab's middle atoms, less the slab's r²SCAN+rVV10 Fermi level. The range is the span of those atoms' line-ups. That span is between single sites of a thin, relaxed slab, and isn't the mean's error. In 173 test designs the innermost atoms alone moved the mean by at most about 0.25 eV.", "bulk_HSE06_and_r2SCAN_edges_seconds_on_16_CPUs": 27, "crystals": ["CuZn is indexed in Pm-3m, with a = 2.906 Å, as DFT relaxed it. It started from the Crystallography Open Database's entry 9008814, which PET-MAD relaxed first."], "structure_relaxed_by_PET_MAD": {"cell_angstrom": [[4.752, 0.0, 0.0], [2.376, 12.346, 0.0], [0.0, 0.0, 26.614]], "elements": ["Al", "Al", "Al", "O", "O", "O", "O", "O", "O", "O", "O", "O", "Al", "Al", "Al", "Al", "Al", "Al", "O", "O", "O", "O", "O", "O", "O", "O", "O", "Al", "Al", "Al", "Al", "Al", "Al", "O", "O", "O", "O", "O", "O", "O", "O", "O", "Al", "Al", "Al", "Al", "Al", "Al", "O", "O", "O", "O", "O", "O", "O", "O", "O", "Al", "Al", "Al", "Zn", "Zn", "Zn", "Zn", "Zn", "Cu", "Cu", "Cu", "Cu", "Cu", "Zn", "Zn", "Zn", "Zn", "Zn", "Cu", "Cu", "Cu", "Cu", "Cu", "Zn", "Zn", "Zn", "Zn", "Zn", "Cu", "Cu", "Cu", "Cu", "Cu", "Zn", "Zn", "Zn", "Zn", "Zn", "Cu", "Cu", "Cu", "Cu", "Cu"], "positions_angstrom": [[4.75, 2.741, 5.5], [2.374, 6.857, 5.5], [4.75, 10.972, 5.5], [3.876, 1.307, 5.658], [1.5, 5.422, 5.658], [3.876, 9.538, 5.658], [1.678, 2.702, 5.659], [4.054, 6.817, 5.659], [6.43, 10.933, 5.659], [1.569, 0.101, 5.658], [3.945, 4.216, 5.658], [6.321, 8.332, 5.658], [7.127, 12.344, 6.536], [2.374, 4.114, 6.536], [4.75, 8.229, 6.536], [2.375, 1.37, 6.803], [4.751, 5.486, 6.803], [2.375, 9.601, 6.803], [5.649, 12.342, 7.804], [0.897, 4.111, 7.804], [3.273, 8.226, 7.804], [3.118, 2.836, 7.804], [5.494, 6.952, 7.804], [3.118, 11.067, 7.804], [0.735, 1.281, 7.804], [3.111, 5.396, 7.804], [5.487, 9.512, 7.804], [4.752, 2.744, 8.661], [2.376, 6.859, 8.661], [4.752, 10.974, 8.661], [0.003, -0.003, 9.156], [2.374, 4.111, 9.14], [4.752, 8.234, 9.151], [1.47, 2.742, 9.984], [3.839, 6.852, 9.979], [6.226, 10.969, 10.017], [4.023, 4.017, 9.968], [1.637, 8.139, 10.006], [4.031, 12.246, 9.998], [4.003, 1.462, 9.988], [1.635, 5.588, 9.977], [4.016, 9.697, 10.007], [2.373, 1.381, 10.976], [4.741, 5.487, 10.901], [2.38, 9.596, 10.997], [4.753, 2.733, 11.235], [2.367, 6.844, 11.261], [4.752, 10.974, 11.264], [0.874, 1.423, 12.108], [3.242, 5.502, 12.129], [5.614, 9.663, 12.2], [3.078, 0.035, 12.209], [5.468, 4.169, 12.108], [3.073, 8.25, 12.151], [3.191, 2.652, 12.124], [5.523, 6.748, 12.129], [3.174, 10.879, 12.158], [7.156, 12.36, 12.61], [2.376, 4.08, 12.635], [4.733, 8.22, 12.617], [5.478, 7.414, 14.966], [7.359, 5.6, 15.042], [7.574, 13.197, 15.097], [8.11, 10.707, 14.76], [10.892, 15.315, 14.793], [7.905, 8.192, 14.792], [4.864, 5.172, 13.912], [9.97, 12.491, 14.431], [5.727, 9.829, 14.533], [8.55, 15.637, 15.043], [7.135, 9.31, 16.906], [8.67, 6.98, 16.984], [9.554, 13.987, 16.694], [5.973, 11.623, 16.683], [7.417, 17.133, 16.579], [6.335, 6.848, 17.113], [9.8, 16.496, 17.109], [8.359, 11.818, 17.086], [9.509, 9.367, 16.84], [7.183, 14.656, 17.048], [5.549, 8.074, 19.059], [6.975, 5.605, 19.059], [7.45, 13.013, 19.059], [8.876, 10.544, 19.059], [10.776, 15.482, 19.059], [7.925, 8.074, 19.059], [4.599, 5.605, 19.059], [9.826, 13.013, 19.059], [6.5, 10.544, 19.059], [8.4, 15.482, 19.059], [7.212, 9.309, 21.114], [8.638, 6.84, 21.114], [9.113, 14.248, 21.114], [5.787, 11.778, 21.114], [7.688, 16.717, 21.114], [6.262, 6.84, 21.114], [10.064, 16.717, 21.114], [8.163, 11.778, 21.114], [9.588, 9.309, 21.114], [6.737, 14.248, 21.114]]}, "structure_relaxed_by_DFT": {"cell_angstrom": [[4.752, 0.0, 0.0], [2.376, 12.346, 0.0], [0.0, 0.0, 26.614]], "elements": ["Al", "Al", "Al", "O", "O", "O", "O", "O", "O", "O", "O", "O", "Al", "Al", "Al", "Al", "Al", "Al", "O", "O", "O", "O", "O", "O", "O", "O", "O", "Al", "Al", "Al", "Al", "Al", "Al", "O", "O", "O", "O", "O", "O", "O", "O", "O", "Al", "Al", "Al", "Al", "Al", "Al", "O", "O", "O", "O", "O", "O", "O", "O", "O", "Al", "Al", "Al", "Zn", "Zn", "Zn", "Zn", "Zn", "Cu", "Cu", "Cu", "Cu", "Cu", "Zn", "Zn", "Zn", "Zn", "Zn", "Cu", "Cu", "Cu", "Cu", "Cu", "Zn", "Zn", "Zn", "Zn", "Zn", "Cu", "Cu", "Cu", "Cu", "Cu", "Zn", "Zn", "Zn", "Zn", "Zn", "Cu", "Cu", "Cu", "Cu", "Cu"], "positions_angstrom": [[4.75, 2.741, 5.5], [2.374, 6.857, 5.5], [4.75, 10.972, 5.5], [3.876, 1.307, 5.658], [1.5, 5.422, 5.658], [3.876, 9.538, 5.658], [1.678, 2.702, 5.659], [4.054, 6.817, 5.659], [6.43, 10.933, 5.659], [1.569, 0.101, 5.658], [3.945, 4.216, 5.658], [6.321, 8.332, 5.658], [7.127, 12.344, 6.536], [2.374, 4.114, 6.536], [4.75, 8.229, 6.536], [2.375, 1.37, 6.803], [4.751, 5.486, 6.803], [2.375, 9.601, 6.803], [5.649, 12.342, 7.804], [0.897, 4.111, 7.804], [3.273, 8.226, 7.804], [3.118, 2.836, 7.804], [5.494, 6.952, 7.804], [3.118, 11.067, 7.804], [0.735, 1.281, 7.804], [3.111, 5.396, 7.804], [5.487, 9.512, 7.804], [4.752, 2.744, 8.661], [2.376, 6.859, 8.661], [4.752, 10.974, 8.661], [0.004, -0.005, 9.141], [2.375, 4.109, 9.118], [4.753, 8.236, 9.137], [1.47, 2.744, 9.973], [3.839, 6.854, 9.974], [6.23, 10.971, 10.028], [4.022, 4.015, 9.96], [1.634, 8.139, 10.01], [4.032, 12.241, 9.999], [4.004, 1.458, 9.981], [1.641, 5.587, 9.969], [4.02, 9.696, 10.015], [2.373, 1.381, 10.96], [4.746, 5.483, 10.877], [2.382, 9.594, 10.998], [4.753, 2.733, 11.219], [2.372, 6.839, 11.249], [4.754, 10.974, 11.268], [0.878, 1.426, 12.082], [3.252, 5.496, 12.119], [5.612, 9.66, 12.216], [3.078, 0.038, 12.219], [5.475, 4.17, 12.091], [3.077, 8.247, 12.145], [3.192, 2.65, 12.101], [5.522, 6.733, 12.107], [3.175, 10.884, 12.17], [7.157, 12.375, 12.611], [2.381, 4.071, 12.629], [4.74, 8.202, 12.613], [5.445, 7.442, 14.963], [7.365, 5.598, 14.999], [7.54, 13.207, 15.066], [8.147, 10.703, 14.749], [10.873, 15.369, 14.81], [7.858, 8.189, 14.781], [4.885, 5.19, 13.83], [9.925, 12.567, 14.415], [5.765, 9.87, 14.517], [8.538, 15.627, 14.997], [7.122, 9.32, 16.853], [8.684, 6.986, 16.953], [9.54, 14.023, 16.645], [5.988, 11.657, 16.653], [7.392, 17.146, 16.464], [6.356, 6.831, 17.058], [9.784, 16.528, 17.078], [8.377, 11.848, 17.044], [9.495, 9.394, 16.794], [7.17, 14.661, 17.003], [5.551, 8.076, 18.992], [6.977, 5.606, 18.992], [7.452, 13.014, 18.992], [8.878, 10.545, 18.992], [10.778, 15.483, 18.992], [7.927, 8.076, 18.992], [4.601, 5.606, 18.992], [9.828, 13.014, 18.992], [6.502, 10.545, 18.992], [8.402, 15.483, 18.992], [7.214, 9.31, 21.047], [8.64, 6.841, 21.047], [9.115, 14.249, 21.047], [5.789, 11.78, 21.047], [7.69, 16.718, 21.047], [6.264, 6.841, 21.047], [10.066, 16.718, 21.047], [8.165, 11.779, 21.047], [9.59, 9.31, 21.047], [6.739, 14.249, 21.047]]}, "notes_on_the_results": {"warnings": ["The ceramic's top, from which the height is taken, is at its highest Al, and 0.35 Å above the bare face's. Of the atoms in its outer 1 Å, 3 of 3 Al have risen by 0.33 to 0.35 Å. The rest have kept their heights within 0.1 Å."]}, "run_times": ["search of a film's placings with PET-MAD (100 atoms): 121 s on 16 vCPUs (AMD EPYC).", "r²SCAN+rVV10 relaxation of a slab, 5 runs (40 to 100 atoms): 42 to 478 s each on 16 vCPUs (AMD EPYC, Intel Xeon).", "r²SCAN+rVV10 levels of a slab (100 atoms): 59 s on 16 vCPUs (Intel Xeon)."]}